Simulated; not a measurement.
{"formula": "MgNiRh4Al2", "space_group": "P4/mmm", "property": "optical response and colour of a metal", "method": {"name": "r²SCAN", "program": "dft", "known_error": "In our tests on 21 metals, its reflectance near 633 nm missed the measured one by 4 percentage points in the median, but by 19 to 28 in copper, TiN and AuAl₂, and in an earlier test by 38 in VN."}, "notes": ["The spectrum is that of independent particles, without local fields or spin–orbit coupling. The free electrons' damping isn't calculated, but taken as 0.1 eV. The transitions between bands are smeared by 0.1 eV, and their lifetimes, which would smooth peaks and dips, are left out.", "A reflectance is a flat surface's at normal incidence, and the colour is that of its mirror reflection in daylight. They and ε are means over polarisations. The film is free-standing and has that mean ε, and the sunlight is AM1.5G. The sphere is far smaller than the wavelength, and a value for a range is a mean over photon energy.", "These are the figures of the magnetic order that is given, and can change much with that order. The plasma energy and colour can be far off if the moments are false.", "The lowest plasmon is taken as the first energy at which ε₁ rises through zero with an ε₂ under 2, or under 5 if that zero is sharp. The strongest peak of energy loss can lie far higher. Over 8 eV ε₁ often grazes zero, so the plasmon can be many eV wide, and another zero could have counted. Its energy hasn't been tested against measurement.", "The remaining notes are on the crystal's structure and ground state.", "r²SCAN can give a metal moments that are too large, or that the real one lacks, and can choose the wrong order."], "structure": {"cell": {"a": 4.222, "c": 5.975}, "sites": [["Mg", "1a", 0, 0, 0], ["Ni", "1d", 0.5, 0.5, 0.5], ["Rh", "4i", 0, 0.5, 0.2583], ["Al", "1b", 0, 0, 0.5], ["Al", "1c", 0.5, 0.5, 0]], "relaxed_in": "r²SCAN", "starting_structure": "a calculated one from the Open Quantum Materials Database"}, "values": {"unscreened_plasma_energy_of_free_electrons_eV": 4.24, "least_unscreened_plasma_energy_over_polarisations_eV": 4.04, "polarisation_of_plasmon_and_onset": "none, as they are those of the mean ε", "lowest_plasmon_eV": 18.91, "interband_onset_eV": null, "reflectance_percent": {"450 nm": 56, "550 nm": 58, "633 nm": 60, "650 nm": 60}, "permittivity_at_633_nm": {"ε1": -3.3, "ε2": 26}, "interband_ε2": {"0.5 eV": 26, "0.75 eV": 27, "1 eV": 35, "1.25 eV": 40, "1.5 eV": 32, "2 eV": 25, "3 eV": 13, "5 eV": 4.5}, "plasmonic_quality_−ε1/ε2_at_633_nm": 0.13, "colour_CIELAB": {"L*": 81, "a*": 0, "b*": 2, "C*": 2}, "sunlight_absorbed_by_an_opaque_piece_percent": 40, "daylight_through_a_10_nm_film_percent": 20, "width_of_hyperbolic_range_eV": 0.0, "absorption_of_a_small_sphere_in_water_um2_per_um3": {"400 to 700 nm": 15, "700 to 1350 nm": 4.0}, "mean_interband_ε2_from_800_to_2500_nm": 33}, "ground_state": {"method": "r²SCAN", "program": "dft", "energy_above_hull_meV_per_atom": 21, "magnetic_order": "ferromagnetic"}, "notes_on_the_results": {"notes": ["The free electrons' plasma energy is 4.24 eV (4.3 across c and 4.0 along c). The mean ε₁ first rises through zero at 0.69 eV, but with an ε₂ of 32 that is too damped to count as a plasmon. The lowest zero that is sharp, or has little loss, is the plasmon at 18.91 eV.", "Up to 8 eV, the mean ε₂ of the transitions between bands has local peaks of 42 at 1.2 eV and 6.6 at 6.1 eV. It is already over 1 at 0.3 eV, the lowest energy that is looked at, so no onset is given. A clear window, in which it stays under 1 just above the plasmon, is looked for only where the plasmon lies under 5 eV.", "Between 0.5 and 5 eV, a small sphere of it in water absorbs with its most prominent peak at 4.87 eV, where its cross-section for each volume is 83 μm² per μm³ and ε is −0.86 + 4.4i. The sphere's plasmon needs ε₁ near −3.5 and a small ε₂.", "From 1.23 eV to 1.47 eV, ε₁ is negative for one polarisation and positive for another, and that is the widest of several such stretches. But to count as hyperbolic it has to be larger in size than ε₂ in both, and no such range is 0.05 eV wide. Within that stretch it comes nearest at 1.35 eV, where ε is 2.6 + 37i across c and −2.5 + 37i along c."]}, "run_times": {"this_property": ["r²SCAN single point with independent-particle optics (8 atoms, 810 k-points, 405-point k-mesh for the optics, 113 bands, k·p interpolation between the k-points, spin-polarised): 2.2 min on 4 vCPUs (AMD EPYC)."]}}